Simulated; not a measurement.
{"material": "amorphous Ni₆₇Si₁₉Ir₁₄", "family": "amorphous metals", "design": {"base": "Ni", "second": "Ir", "second_percent": 14, "third": "Si", "third_percent": 19, "fourth": null, "fourth_percent": 0}, "nominal_atomic_percent": {"Ir": 14.0, "Ni": 67.0, "Si": 19.0}, "method": "One cell of this glass, which learned potentials quenched from the melt and DFT then relaxed. One cell's values scatter about the glass's. So fast a quench leaves more disorder than a real glass has, and the composition may really crystallise or unmix. VASP then calculated the cells in r²SCAN at one k-point, without spin. A cell counts as relaxed if no force is over 0.15 eV/Å. For the moduli, our DFT code relaxed the atoms of this cell further, to a tolerance of 0.01 eV/Å, in r²SCAN at one k-point, at VASP's volume and with spin treated as in VASP. No atom moved by more than 0.05 Å. Our DFT code then relaxed the atoms again under each of six strains, at ±1%. A cell gives no moduli if an atom then moves by over 0.15 Å. One k-point is coarse for a metal, so a finer mesh could move the moduli either way. The moduli are Voigt's averages, an upper bound. Neighbours are counted within the mean of their solid-angle shells, and their means are over the atoms. The mean bond length averages each kind of bond's median. The formation energy is from the elements' crystals and molecules, whose runs had their own cutoff and k-meshes, with no correction.", "check_against_measurements": {"summary": "Against measurements on amorphous metals, this method's mean error, and its root-mean-square error in a change, were: density 3% high and 9% (31 cases); Young's modulus 9% low and 17% (58 cases, and 2 with no value). Over amorphous materials of all sorts, they were 1% high and 2% for 50 bond lengths, and 1% high and 13% for 53 coordination numbers. No formation energy or thermal conductivity was compared. Magnetisations were compared almost only for alloys rich in Fe, Co and Ni. The spins start parallel, so a dilute alloy can keep a moment here and really be no ferromagnet, as Co₄₅Y₅₅ did, with 0.12 T. Moduli for which DFT relaxed the atoms under strain, as here, weren't compared with measurements. In those that were, a learned potential proposed how the atoms shift, which relaxes them less fully, and so gives stiffer values. So this record's method is probably further below measured moduli, on average, than that comparison shows.", "properties": {"density": {"bar": "missed, with an error in a change of 9%, against a bar of 5.5% and 80% for predicting no change", "least_change_taken_as_resolved": "10%"}, "Young's modulus": {"bar": "unchecked", "least_change_taken_as_resolved": "22%"}}}, "atoms_in_the_cell": {"Ir": 14, "Ni": 67, "Si": 19}, "density_g_per_cm3": 10.469, "youngs_modulus_gpa": 125.628, "mean_coordination": 12.16, "mean_bond_length_angstrom": 2.507, "formation_energy_ev_per_atom": -0.201, "bulk_modulus_gpa": 225.708, "shear_modulus_gpa": 44.636, "failures": [], "structure_from_the_learned_potential": {"cubic_cell_side_angstrom": 10.437, "positions_angstrom": {"Ir": [[4.615, 7.073, 4.345], [0.76, 3.838, 4.168], [3.363, 0.82, 4.322], [9.924, 4.996, 8.318], [6.951, 8.621, 9.547], [2.402, 1.498, 0.117], [3.674, 5.713, 9.851], [7.201, 3.073, 0.58], [5.802, 2.46, 8.236], [2.732, 5.263, 5.549], [8.483, 5.428, 1.456], [9.949, 1.291, 9.324], [7.203, 7.908, 4.532], [6.16, 8.748, 1.776]], "Ni": [[3.656, 8.859, 2.835], [8.218, 7.022, 8.013], [2.094, 2.52, 2.556], [4.422, 2.723, 2.569], [6.583, 8.617, 6.997], [0.648, 4.684, 1.776], [2.81, 3.935, 0.797], [8.21, 2.851, 8.604], [5.521, 2.129, 4.587], [0.703, 8.366, 0.175], [0.37, 6.491, 6.209], [2.852, 9.432, 0.52], [9.519, 4.454, 5.986], [6.449, 6.547, 0.505], [6.052, 6.126, 6.054], [5.234, 0.465, 6.334], [5.129, 4.643, 1.405], [4.573, 7.935, 10.333], [1.115, 3.553, 9.537], [1.668, 1.846, 7.984], [5.76, 6.637, 8.511], [3.034, 5.092, 2.881], [9.868, 2.29, 7.014], [2.504, 7.756, 9.088], [4.786, 2.262, 0.225], [7.732, 5.186, 9.543], [1.822, 0.174, 2.383], [5.114, 10.256, 10.434], [1.309, 1.753, 5.538], [7.877, 9.91, 3.174], [10.066, 9.604, 2.616], [8.218, 0.269, 7.57], [7.477, 2.095, 6.219], [8.753, 1.135, 1.545], [3.407, 3.322, 8.936], [8.62, 9.313, 0.763], [3.774, 7.127, 6.915], [9.246, 5.647, 3.82], [9.087, 7.124, 10.241], [2.202, 7.695, 4.892], [1.193, 9.873, 4.723], [0.307, 2.369, 1.111], [1.422, 8.516, 7.001], [7.46, 4.7, 7.285], [2.019, 5.613, 7.981], [1.046, 5.917, 10.215], [9.425, 0.361, 5.225], [3.633, 2.525, 6.557], [7.667, 1.644, 3.766], [5.554, 10.028, 3.962], [9.239, 8.635, 6.486], [4.233, 9.112, 8.061], [6.286, 1.002, 1.848], [1.615, 10.024, 8.959], [10.433, 1.416, 3.321], [10.058, 7.914, 4.336], [7.451, 0.787, 9.931], [6.582, 5.973, 2.994], [9.496, 9.192, 8.922], [7.447, 4.169, 4.733], [9.054, 3.352, 2.626], [4.463, 4.873, 7.474], [2.682, 0.078, 6.68], [2.474, 7.049, 1.323], [10.424, 6.998, 1.961], [3.847, 0.939, 8.624], [5.017, 4.574, 4.266]], "Si": [[1.264, 3.796, 6.882], [5.639, 4.412, 9.596], [3.15, 3.196, 4.44], [0.261, 0.073, 7.121], [1.11, 6.11, 3.749], [0.232, 7.289, 8.476], [6.041, 0.028, 8.362], [9.459, 3.771, 10.397], [1.486, 8.445, 2.848], [4.043, 0.565, 1.914], [9.287, 2.615, 4.84], [0.342, 0.051, 0.645], [4.62, 6.8, 1.974], [6.589, 3.484, 2.797], [4.073, 9.062, 5.59], [5.754, 3.643, 6.192], [8.302, 7.694, 2.387], [7.289, 10.213, 5.444], [8.406, 6.42, 5.862]]}}, "structure_relaxed_by_dft": {"cubic_cell_side_angstrom": 10.432, "positions_angstrom": {"Ir": [[4.574, 7.084, 4.353], [0.743, 3.819, 4.161], [3.36, 0.824, 4.285], [9.959, 4.989, 8.329], [6.983, 8.625, 9.547], [2.362, 1.504, 0.1], [3.731, 5.744, 9.83], [7.189, 3.093, 0.566], [5.855, 2.407, 8.27], [2.708, 5.271, 5.53], [8.451, 5.46, 1.486], [9.961, 1.274, 9.308], [7.196, 7.891, 4.534], [6.163, 8.721, 1.751]], "Ni": [[3.662, 8.888, 2.796], [8.302, 7.04, 8.012], [2.089, 2.515, 2.543], [4.417, 2.728, 2.597], [6.584, 8.6, 6.988], [0.655, 4.679, 1.777], [2.818, 3.955, 0.78], [8.256, 2.874, 8.621], [5.539, 2.09, 4.601], [0.73, 8.347, 0.199], [0.315, 6.477, 6.218], [2.876, 9.435, 0.497], [9.494, 4.448, 6.004], [6.406, 6.51, 0.461], [6.039, 6.087, 5.993], [5.205, 0.451, 6.337], [5.114, 4.62, 1.404], [4.607, 7.975, 10.258], [1.099, 3.524, 9.558], [1.68, 1.873, 7.955], [5.829, 6.641, 8.442], [3.038, 5.098, 2.877], [9.863, 2.276, 7.013], [2.516, 7.754, 9.059], [4.743, 2.28, 0.236], [7.769, 5.191, 9.546], [1.806, 0.176, 2.368], [5.141, 10.278, 0.043], [1.31, 1.75, 5.524], [7.849, 9.902, 3.179], [10.048, 9.611, 2.657], [8.165, 0.233, 7.617], [7.511, 2.074, 6.222], [8.737, 1.11, 1.534], [3.391, 3.336, 8.929], [8.636, 9.282, 0.776], [3.795, 7.086, 6.883], [9.222, 5.668, 3.848], [9.115, 7.107, 10.25], [2.171, 7.715, 4.919], [1.176, 9.883, 4.712], [0.284, 2.373, 1.122], [1.362, 8.526, 7.013], [7.45, 4.732, 7.3], [2.07, 5.577, 7.987], [1.115, 5.9, 10.21], [9.419, 0.356, 5.207], [3.665, 2.519, 6.534], [7.692, 1.658, 3.747], [5.528, 9.963, 3.985], [9.178, 8.686, 6.44], [4.176, 9.097, 7.977], [6.279, 1.029, 1.896], [1.619, 10.026, 8.947], [10.415, 1.428, 3.309], [10.072, 7.905, 4.34], [7.439, 0.806, 9.955], [6.518, 5.988, 2.985], [9.54, 9.161, 8.902], [7.442, 4.174, 4.732], [9.029, 3.362, 2.613], [4.498, 4.843, 7.472], [2.649, 0.097, 6.671], [2.479, 7.024, 1.345], [10.422, 6.983, 1.973], [3.841, 0.93, 8.628], [5.001, 4.548, 4.281]], "Si": [[1.247, 3.812, 6.844], [5.659, 4.417, 9.553], [3.126, 3.192, 4.45], [0.235, 0.083, 7.125], [1.103, 6.106, 3.768], [0.283, 7.253, 8.498], [5.994, 10.409, 8.372], [9.46, 3.82, 0.009], [1.487, 8.44, 2.827], [4.003, 0.609, 1.883], [9.28, 2.618, 4.849], [0.339, 0.032, 0.649], [4.607, 6.806, 1.953], [6.575, 3.488, 2.802], [4.005, 9.071, 5.565], [5.791, 3.601, 6.21], [8.316, 7.693, 2.433], [7.269, 10.217, 5.447], [8.383, 6.417, 5.875]]}}, "run_times": ["tight r²SCAN relaxation in our DFT code, 6 runs (100 atoms): 27 to 68 s each on 16 vCPUs (AMD EPYC, Intel Xeon).", "r²SCAN relaxations in our DFT code at a strain of each sign, 30 runs (100 atoms): 45 to 152 s each on 16 vCPUs (AMD EPYC, Intel Xeon)."]}